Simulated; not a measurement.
{"material": "Ba₀.₅Pb₀.₅Hf₀.₂₅Sn₀.₇₅O₃/Sr₀.₅Pb₀.₅ZrO₃ on Ba₀.₅Pb₀.₅Hf₀.₂₅Sn₀.₇₅O₃(001)", "family": "junctions of perovskite oxides", "design": {"substrate": "Ba0.5Pb0.5Hf0.25Sn0.75O3", "face": "001", "first": "Ba0.5Pb0.5Hf0.25Sn0.75O3", "second": "Sr0.5Pb0.5ZrO3"}, "junction": "Ba₀.₅Pb₀.₅Hf₀.₂₅Sn₀.₇₅O₃/Sr₀.₅Pb₀.₅ZrO₃ on Ba₀.₅Pb₀.₅Hf₀.₂₅Sn₀.₇₅O₃(001)", "structure": "perovskite", "substrate": "Ba₀.₅Pb₀.₅Hf₀.₂₅Sn₀.₇₅O₃", "face": "(001)", "method": {"program": "dft", "version": "0.2.0 for most permittivities and relaxations of superlattices", "settings": "PAW at 520 eV. Each layer is relaxed in r²SCAN as a strained bulk crystal. Its band edges are those of a dielectric-dependent hybrid, which is PBE0 with its share of exact exchange set once to the inverse of the layer's electronic permittivity in r²SCAN. r²SCAN adds the shifts from a finer k-mesh and from spin–orbit coupling. The potentials at the atoms of an r²SCAN superlattice line up the two layers, whose middles are held while the interfaces relax, and the barriers are the mean of its two interfaces'."}, "check_against_measurements": {"summary": "The barrier for holes was compared with five measured junctions (Schafranek et al., 2011; Treske et al., 2015; Baniecki et al., 2017; Kim et al., 2019; Hoffmann et al., 2026), which are too few for a verdict. Two of the five are photoemission values that their authors think 0.3 and 0.4 eV too small, and two more junctions were left out since laboratories disagree. Its mean error was 0.58 eV in a value, more than the measured values' mean size of 0.34 eV, and 0.43 eV in a change between two junctions, which beats predicting no change (0.73 eV) only through one of the five. Two barriers calculated as 1.1 eV were measured as 0.16 and 0.30 eV, and one calculated as −0.54 eV as 0.15 eV. HSE06, which hadn't been chosen beforehand, did better on the same five, with 0.37 eV in a value and 0.16 eV in a change. The barrier for electrons did worse than predicting no change, with a mean error of 1.2 eV on six junctions, whose values were derived from valence offsets and gaps, or from tunnelling fits that their authors call underestimates (Kim et al., 2017 and 2019; Cho et al., 2021). Alloys and the gaps are unchecked.", "properties": {"barrier for holes": {"bar": "missed, with too few cases, an error in a change of 0.43 eV, against a bar of 0.35 and 0.73 for predicting no change, and an error in a value of 0.58 eV, against a bar of 0.17", "least_change_taken_as_resolved": "0.75 eV"}}, "failed": {"barrier for electrons": "an error in a change of 0.83 eV, against a bar of 0.13 and 0.27 for predicting no change"}}, "warnings": "An alloy is one small ordered cell, the interfaces are undoped, and the atoms don't vibrate. Whether a layer could be grown, or would relax its strain, separate or take another structure, is untested. Each bulk layer keeps a centre of inversion, so a ferroelectric is calculated unpolarised. The superlattice's free planes can polarise. In five junctions with a titanate, barring their moves in the plane changed the r²SCAN line-up by up to 0.05 eV. Relaxed in the DFT code's r²SCAN, eleven alloys' lattice constants lay from 0.1% below to 0.8% above the interpolated ones, so an alloy's strains can be out by that much. Two B cations in equal amounts are in rock-salt order, whose gap may be far from a random alloy's. The layers share an AO plane at one interface and a BO₂ plane at the other, and the barriers are the mean of the two. Those planes leave no charge even where the cations' valences differ, so any electron gas is left out.", "definitions": "The barrier for electrons is the second layer's conduction edge less the first's, and that for holes is the first's valence edge less the second's. Of the four methods, the last is the result, and the only one that the check against measurements speaks of. The substrate only sets the lattice in the plane. Strain is positive under tension, against a lattice that in an alloy is interpolated linearly between calculated ones.", "barriers_from_the_first_layer_into_the_second_eV": {"r²SCAN": {"electrons": 0.938, "holes": -0.704}, "HSE06": {"electrons": 1.034, "holes": -0.791}, "dielectric-dependent hybrid": {"electrons": 1.018, "holes": -0.816}, "that hybrid with spin–orbit coupling": {"electrons": 0.863, "holes": -0.82}}, "calculated_alignment": "staggered (type II)", "layers": [{"material": "Ba₀.₅Pb₀.₅Hf₀.₂₅Sn₀.₇₅O₃", "is_an_ordered_model_of_an_alloy": true, "strains_along_the_cell_vectors_in_the_plane_percent": [0.0, 0.0], "principal_strains_in_the_plane_percent": [0.0, 0.0], "strain_along_the_growth_percent": 0.54, "mean_bonds_A": {"Hf–O": 2.077, "Sn–O": 2.067}, "mean_B_O_B_angles_degrees": {"in the plane": 170.8, "across the plane": 168.4}, "electronic_permittivity_r2scan": 4.82, "share_of_exact_exchange": 0.208, "orbitals_of_the_edges_r2scan": {"valence": {"O 2p": 0.73, "Sn 5p": 0.014, "Pb 6s": 0.241, "Pb 6p": 0.01}, "conduction": {"O 2s": 0.163, "O 2p": 0.216, "Hf 6s": 0.025, "Hf 5d": 0.008, "Sn 5s": 0.535, "Ba 6s": 0.018, "Pb 6s": 0.021, "Pb 6p": 0.008}}, "gap_eV": {"r²SCAN": 3.176, "HSE06": 3.909, "dielectric-dependent hybrid": 4.27, "that hybrid with spin–orbit coupling": 4.25}, "structure_before_relaxing_A": {"symbols": ["O", "O", "O", "O", "O", "O", "O", "O", "O", "O", "O", "O", "Hf", "Sn", "Sn", "Sn", "Ba", "Pb", "Ba", "Pb"], "cell": [[5.816, 0.0, 0.0], [0.0, 5.816, 0.0], [0.0, 0.0, 8.224]], "positions": [[1.3086, 1.5994, -0.205627], [4.2166, 1.3086, 0.205627], [1.5994, 4.5074, -0.205627], [4.5074, 4.2166, 0.205627], [0.290762, 0.0, 2.056], [2.617238, 2.908, 2.056], [1.3086, 1.5994, 4.317627], [4.2166, 1.3086, 3.906373], [1.5994, 4.5074, 4.317627], [4.5074, 4.2166, 3.906373], [-0.290762, 0.0, 6.168], [3.198762, 2.908, 6.168], [0.0, 0.0, 0.0], [2.908, 2.908, 0.0], [0.0, 0.0, 4.112], [2.908, 2.908, 4.112], [2.908, 0.0, 2.056], [0.0, 2.908, 2.056], [2.908, 0.0, 6.168], [0.0, 2.908, 6.168]]}, "structure_after_relaxing_A": {"symbols": ["O", "O", "O", "O", "O", "O", "O", "O", "O", "O", "O", "O", "Hf", "Sn", "Sn", "Sn", "Ba", "Pb", "Ba", "Pb"], "cell": [[5.816, 0.0, 0.0], [0.0, 5.816, 0.0], [-0.011706, 0.012274, 8.268191]], "positions": [[1.491782, 1.430032, 8.17042], [4.374694, 1.480888, 0.014793], [1.4296, 4.347386, 8.253398], [4.312512, 4.398242, 0.097771], [0.084673, 0.156633, 2.087621], [2.673515, 2.835231, 2.084067], [1.261187, 1.649711, 4.242839], [4.192348, 1.299862, 4.119573], [1.611946, 4.528412, 4.148618], [4.543107, 4.178562, 4.025352], [5.719621, -0.144359, 6.180569], [3.130779, 2.993043, 6.184123], [-0.0, -0.0, -0.0], [2.908, 2.908, -0.0], [-0.005853, 0.006137, 4.134095], [2.902147, 2.914137, 4.134095], [2.927743, -0.021801, 2.052159], [0.162918, 2.777479, 2.115383], [2.876551, 0.034075, 6.216032], [-0.174624, 3.050795, 6.152808]]}}, {"material": "Sr₀.₅Pb₀.₅ZrO₃", "is_an_ordered_model_of_an_alloy": true, "strains_along_the_cell_vectors_in_the_plane_percent": [-0.22, -0.22], "principal_strains_in_the_plane_percent": [-0.22, -0.22], "strain_along_the_growth_percent": 0.15, "mean_bonds_A": {"Zr–O": 2.103}, "mean_B_O_B_angles_degrees": {"in the plane": 156.4, "across the plane": 157.0}, "electronic_permittivity_r2scan": 5.03, "share_of_exact_exchange": 0.199, "orbitals_of_the_edges_r2scan": {"valence": {"O 2p": 0.766, "Pb 6s": 0.226}, "conduction": {"O 2s": 0.007, "O 2p": 0.017, "Zr 4d": 0.918, "Pb 6p": 0.056}}, "gap_eV": {"r²SCAN": 3.41, "HSE06": 4.152, "dielectric-dependent hybrid": 4.472, "that hybrid with spin–orbit coupling": 4.293}, "structure_before_relaxing_A": {"symbols": ["O", "O", "O", "O", "O", "O", "O", "O", "O", "O", "O", "O", "Zr", "Zr", "Zr", "Zr", "Sr", "Pb", "Sr", "Pb"], "cell": [[5.816, 0.0, 0.0], [0.0, 5.816, 0.0], [0.0, 0.0, 8.25405]], "positions": [[1.3086, 1.5994, -0.206363], [4.2166, 1.3086, 0.206363], [1.5994, 4.5074, -0.206363], [4.5074, 4.2166, 0.206363], [0.290784, 0.0, 2.063512], [2.617216, 2.908, 2.063512], [1.3086, 1.5994, 4.333388], [4.2166, 1.3086, 3.920662], [1.5994, 4.5074, 4.333388], [4.5074, 4.2166, 3.920662], [-0.290784, 0.0, 6.190537], [3.198784, 2.908, 6.190537], [0.0, 0.0, 0.0], [2.908, 2.908, 0.0], [0.0, 0.0, 4.127025], [2.908, 2.908, 4.127025], [2.908, 0.0, 2.063512], [0.0, 2.908, 2.063512], [2.908, 0.0, 6.190537], [0.0, 2.908, 6.190537]]}, "structure_after_relaxing_A": {"symbols": ["O", "O", "O", "O", "O", "O", "O", "O", "O", "O", "O", "O", "Zr", "Zr", "Zr", "Zr", "Sr", "Pb", "Sr", "Pb"], "cell": [[5.816, 0.0, 0.0], [0.0, 5.816, 0.0], [0.0, 0.0, 8.255112]], "positions": [[1.270323, 1.639563, 7.903278], [4.131392, 1.226205, 0.270199], [1.684608, 4.589795, 7.984913], [4.545677, 4.176437, 0.351834], [0.414413, 0.081179, 2.063778], [2.496163, 2.972426, 2.063778], [1.270323, 1.639563, 4.47939], [4.131392, 1.226205, 3.857357], [1.684608, 4.589795, 4.397754], [4.545677, 4.176437, 3.775722], [5.401587, -0.081179, 6.191334], [3.319837, 2.843574, 6.191334], [0.0, 0.0, 0.0], [2.908, 2.908, 0.0], [0.0, 0.0, 4.127556], [2.908, 2.908, 4.127556], [2.936117, -0.153646, 2.063778], [-0.042175, 2.817741, 2.063778], [2.879883, 0.153646, 6.191334], [0.042175, 2.998259, 6.191334]]}}], "superlattice": {"thicknesses_A": {"Ba₀.₅Pb₀.₅Hf₀.₂₅Sn₀.₇₅O₃": 22.7, "Sr₀.₅Pb₀.₅ZrO₃": 26.8}, "atoms_held": [1, 3, 6, 8, 11, 14, 17, 20, 23, 26, 29, 31, 34, 36, 39, 42, 45, 48, 51, 53, 56, 59, 63, 66, 70, 73, 76, 79, 82, 85, 89, 92, 95, 98, 102, 105, 108, 111, 115, 118], "structure_before_relaxing_A": {"symbols": ["O", "O", "O", "O", "O", "O", "O", "O", "O", "O", "O", "O", "O", "O", "O", "O", "O", "O", "O", "O", "O", "O", "O", "O", "O", "O", "O", "O", "O", "O", "O", "O", "O", "Hf", "Hf", "Hf", "Sn", "Sn", "Sn", "Sn", "Sn", "Sn", "Sn", "Sn", "Ba", "Ba", "Ba", "Pb", "Pb", "Pb", "Ba", "Ba", "Pb", "Pb", "Pb", "O", "O", "O", "O", "O", "O", "O", "O", "O", "O", "O", "O", "O", "O", "O", "O", "O", "O", "O", "O", "O", "O", "O", "O", "O", "O", "O", "O", "O", "O", "O", "O", "O", "O", "O", "O", "O", "O", "O", "Zr", "Zr", "Zr", "Zr", "Zr", "Zr", "Zr", "Zr", "Zr", "Zr", "Zr", "Zr", "Zr", "Sr", "Sr", "Sr", "Pb", "Pb", "Pb", "Sr", "Sr", "Sr", "Sr", "Pb", "Pb", "Pb"], "cell": [[5.816, 0.0, 0.0], [0.0, 5.816, 0.0], [-0.032191, 0.033754, 49.566639]], "positions": [[1.471296, 1.451512, 49.468868], [1.491782, 1.430032, 8.17042], [1.480076, 1.442306, 16.438611], [4.362988, 1.493162, 8.282984], [4.351282, 1.505436, 16.551175], [1.409114, 4.368866, 49.551846], [1.4296, 4.347386, 8.253398], [1.417894, 4.35966, 16.521589], [4.300806, 4.410516, 8.365962], [4.2891, 4.42279, 16.634153], [0.084673, 0.156633, 2.087621], [0.072967, 0.168907, 10.355812], [0.061261, 0.181181, 18.624003], [2.673515, 2.835231, 2.084067], [2.661809, 2.847505, 10.352258], [2.650103, 2.859779, 18.620449], [1.261187, 1.649711, 4.242839], [1.249481, 1.661985, 12.51103], [1.237775, 1.674259, 20.779221], [4.192348, 1.299862, 4.119573], [4.180642, 1.312136, 12.387764], [4.168936, 1.32441, 20.655955], [1.611946, 4.528412, 4.148618], [1.60024, 4.540686, 12.416809], [1.588534, 4.55296, 20.685], [4.543107, 4.178562, 4.025352], [4.531401, 4.190836, 12.293543], [4.519695, 4.20311, 20.561734], [5.719621, 5.671641, 6.180569], [5.707915, 5.683915, 14.44876], [3.130779, 2.993043, 6.184123], [3.119073, 3.005317, 14.452314], [3.107367, 3.017591, 22.720505], [-0.0, 0.0, 0.0], [5.804294, 0.012274, 8.268191], [5.792588, 0.024548, 16.536382], [2.896294, 2.920274, 8.268191], [2.884588, 2.932548, 16.536382], [5.810147, 0.006137, 4.134095], [5.798441, 0.018411, 12.402286], [5.786735, 0.030685, 20.670477], [2.902147, 2.914137, 4.134095], [2.890441, 2.926411, 12.402286], [2.878735, 2.938685, 20.670477], [2.927743, 5.794199, 2.052159], [2.916037, 5.806473, 10.32035], [2.904331, 5.818747, 18.588541], [0.162918, 2.777479, 2.115383], [0.151212, 2.789753, 10.383574], [0.139506, 2.802027, 18.651765], [2.876551, 0.034075, 6.216032], [2.864845, 0.046349, 14.484223], [5.641376, 3.050795, 6.152808], [5.62967, 3.063069, 14.420999], [5.617964, 3.075343, 22.68919], [1.238132, 1.673316, 24.449469], [1.238132, 1.673316, 32.704581], [1.238132, 1.673316, 40.959693], [4.099201, 1.259958, 25.071502], [4.099201, 1.259958, 33.326614], [4.099201, 1.259958, 41.581726], [4.131392, 1.226205, 0.270199], [1.652417, 4.623548, 24.531104], [1.652417, 4.623548, 32.786216], [1.652417, 4.623548, 41.041328], [4.513486, 4.21019, 25.153137], [4.513486, 4.21019, 33.408249], [4.513486, 4.21019, 41.663361], [4.545677, 4.176437, 0.351834], [0.382221, 0.114932, 26.865081], [0.382221, 0.114932, 35.120193], [0.382221, 0.114932, 43.375305], [2.463971, 3.00618, 26.865081], [2.463971, 3.00618, 35.120193], [2.463972, 3.00618, 43.375305], [1.238132, 1.673316, 29.280693], [1.238132, 1.673317, 37.535805], [1.238132, 1.673317, 45.790917], [4.099201, 1.259959, 28.65866], [4.099201, 1.259958, 36.913772], [4.099201, 1.259958, 45.168884], [1.652417, 4.623548, 29.199057], [1.652417, 4.623548, 37.454169], [1.652417, 4.623548, 45.709281], [4.513486, 4.21019, 28.577025], [4.513486, 4.21019, 36.832137], [4.513486, 4.21019, 45.087249], [5.369396, 5.768574, 22.737525], [5.369396, 5.768574, 30.992637], [5.369396, 5.768574, 39.247749], [5.369396, 5.768575, 47.502861], [3.287646, 2.877328, 30.992637], [3.287646, 2.877328, 39.247749], [3.287646, 2.877328, 47.502861], [5.783808, 0.033753, 24.801303], [5.783808, 0.033753, 33.056415], [5.783808, 0.033753, 41.311527], [2.875808, 2.941754, 24.801303], [2.875808, 2.941754, 33.056415], [2.875808, 2.941754, 41.311527], [2.908, 2.908, 0.0], [5.783808, 0.033753, 28.928859], [5.783808, 0.033753, 37.183971], [5.783808, 0.033753, 45.439083], [2.875808, 2.941754, 28.928859], [2.875808, 2.941754, 37.183971], [2.875808, 2.941754, 45.439083], [2.903926, 5.696108, 26.865081], [2.903925, 5.696108, 35.120193], [2.903926, 5.696108, 43.375305], [5.741634, 2.851494, 26.865081], [5.741634, 2.851494, 35.120193], [5.741633, 2.851494, 43.375305], [2.847692, 0.1874, 22.737525], [2.847692, 0.1874, 30.992637], [2.847692, 0.1874, 39.247749], [2.847692, 0.1874, 47.502861], [0.009983, 3.032012, 30.992637], [0.009983, 3.032012, 39.247749], [0.009983, 3.032012, 47.502861]]}, "structure_after_relaxing_A": {"symbols": ["O", "O", "O", "O", "O", "O", "O", "O", "O", "O", "O", "O", "O", "O", "O", "O", "O", "O", "O", "O", "O", "O", "O", "O", "O", "O", "O", "O", "O", "O", "O", "O", "O", "Hf", "Hf", "Hf", "Sn", "Sn", "Sn", "Sn", "Sn", "Sn", "Sn", "Sn", "Ba", "Ba", "Ba", "Pb", "Pb", "Pb", "Ba", "Ba", "Pb", "Pb", "Pb", "O", "O", "O", "O", "O", "O", "O", "O", "O", "O", "O", "O", "O", "O", "O", "O", "O", "O", "O", "O", "O", "O", "O", "O", "O", "O", "O", "O", "O", "O", "O", "O", "O", "O", "O", "O", "O", "O", "O", "Zr", "Zr", "Zr", "Zr", "Zr", "Zr", "Zr", "Zr", "Zr", "Zr", "Zr", "Zr", "Zr", "Sr", "Sr", "Sr", "Pb", "Pb", "Pb", "Sr", "Sr", "Sr", "Sr", "Pb", "Pb", "Pb"], "cell": [[5.816, 0.0, 0.0], [0.0, 5.816, 0.0], [-0.032191, 0.033754, 49.566639]], "positions": [[1.269579, 1.630793, 49.308375], [1.491782, 1.430032, 8.17042], [1.477176, 1.438233, 16.410661], [4.362988, 1.493162, 8.282984], [4.346213, 1.504122, 16.597275], [1.62678, 4.604273, 49.371198], [1.4296, 4.347386, 8.253398], [1.409776, 4.353946, 16.495487], [4.300806, 4.410516, 8.365962], [4.294313, 4.409261, 16.658762], [0.156291, 0.152504, 2.089516], [0.072967, 0.168907, 10.355812], [0.130264, 0.163914, 18.629739], [2.652166, 2.846324, 2.100495], [2.661809, 2.847505, 10.352258], [2.586, 2.88501, 18.632868], [1.306527, 1.595473, 4.338098], [1.249481, 1.661985, 12.51103], [1.262286, 1.658758, 20.894214], [4.236223, 1.341247, 4.084935], [4.180642, 1.312136, 12.387764], [4.149741, 1.299584, 20.588221], [1.569464, 4.487956, 4.200349], [1.60024, 4.540686, 12.416809], [1.630401, 4.59094, 20.864544], [4.508493, 4.208501, 3.980294], [4.531401, 4.190836, 12.293543], [4.549529, 4.188308, 20.40081], [5.688443, 5.662074, 6.18561], [5.707915, 5.683915, 14.44876], [3.151002, 2.996931, 6.187285], [3.119073, 3.005317, 14.452314], [3.208989, 2.963034, 22.697172], [-0.012501, 0.006325, -0.019931], [5.804294, 0.012274, 8.268191], [5.799043, 0.022266, 16.544809], [2.896294, 2.920274, 8.268191], [2.870769, 2.929798, 16.544594], [5.819865, 0.010936, 4.136943], [5.798441, 0.018411, 12.402286], [5.779297, 0.027681, 20.683909], [2.879714, 2.906365, 4.143115], [2.890441, 2.926411, 12.402286], [2.908977, 2.952294, 20.676782], [2.932184, 5.775103, 2.081727], [2.916037, 5.806473, 10.32035], [2.896195, 5.811949, 18.608794], [0.038721, 2.823604, 2.180201], [0.151212, 2.789753, 10.383574], [0.06463, 2.815945, 18.606501], [2.88237, 0.035361, 6.214099], [2.864845, 0.046349, 14.484223], [5.658838, 3.052828, 6.174662], [5.62967, 3.063069, 14.420999], [5.781605, 3.054259, 22.633157], [1.235678, 1.690272, 24.450092], [1.238132, 1.673316, 32.704581], [1.238425, 1.673551, 40.952234], [4.094899, 1.249556, 24.980241], [4.099201, 1.259958, 33.326614], [4.096148, 1.257904, 41.578164], [4.160985, 1.238173, 0.060272], [1.695431, 4.663076, 24.578289], [1.652417, 4.623548, 32.786216], [1.652012, 4.624212, 41.047875], [4.542543, 4.197565, 25.102987], [4.513486, 4.21019, 33.408249], [4.514154, 4.210431, 41.665196], [4.577413, 4.160317, 0.290754], [0.361211, 0.123795, 26.846163], [0.382221, 0.114932, 35.120193], [0.371998, 0.118785, 43.374143], [2.490506, 2.990211, 26.842184], [2.463971, 3.00618, 35.120193], [2.474117, 2.992897, 43.373992], [1.238808, 1.675999, 29.270092], [1.238132, 1.673317, 37.535805], [1.23942, 1.672842, 45.796485], [4.09286, 1.254479, 28.658185], [4.099201, 1.259958, 36.913772], [4.091994, 1.24753, 45.223505], [1.653972, 4.625967, 29.171634], [1.652417, 4.623548, 37.454169], [1.671021, 4.640836, 45.663588], [4.518966, 4.208905, 28.563529], [4.513486, 4.21019, 36.832137], [4.52867, 4.197767, 45.091363], [5.469943, 5.711416, 22.699822], [5.374845, 5.768013, 30.985889], [5.369396, 5.768574, 39.247749], [5.42989, 5.680245, 47.510641], [3.284583, 2.88461, 30.985332], [3.287646, 2.877328, 39.247749], [3.246859, 2.971577, 47.502094], [5.807815, 0.041652, 24.787148], [5.783808, 0.033753, 33.056415], [5.783171, 0.036734, 41.309068], [2.865532, 2.946271, 24.778139], [2.875808, 2.941754, 33.056415], [2.876098, 2.93953, 41.309858], [2.931194, 2.921431, -0.010948], [5.781775, 0.039561, 28.920216], [5.783808, 0.033753, 37.183971], [5.797243, 0.037318, 45.431649], [2.881362, 2.943292, 28.917406], [2.875808, 2.941754, 37.183971], [2.860657, 2.93956, 45.436355], [2.907887, 5.706155, 26.832948], [2.903925, 5.696108, 35.120193], [2.907103, 5.695122, 43.384989], [5.75074, 2.874759, 26.827821], [5.741634, 2.851494, 35.120193], [5.736919, 2.870618, 43.382612], [2.864438, 0.166623, 22.715104], [2.845675, 0.185936, 30.981378], [2.847692, 0.1874, 39.247749], [2.857368, 0.164213, 47.501792], [0.012148, 3.031345, 30.982387], [0.009983, 3.032012, 39.247749], [-0.042074, 3.070874, 47.559931]]}}, "run_times": ["r²SCAN relaxation of a strained layer in the DFT code, 4 runs (20 atoms): 55 to 104 s each on 16 vCPUs (AMD EPYC, Intel Xeon).", "r²SCAN bands and permittivity of a strained layer in the DFT code, 2 runs (20 atoms): 80 to 113 s each on 16 vCPUs (AMD EPYC).", "r²SCAN, HSE06, dielectric-dependent hybrid and spin–orbit levels of a strained layer in the DFT code, 2 runs (20 atoms): 251 to 306 s each on 16 vCPUs (AMD EPYC).", "r²SCAN relaxation of the superlattice (120 atoms): 241 s on 16 vCPUs (AMD EPYC)."]}